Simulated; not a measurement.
{"formula": "Ba(ClO4)2·3H2O", "space_group": "P6_3/m", "property": "surface energy and band edges", "of": {"face": "(1 0 -1 2)", "termination": "O (out of OH2), with OH (out of ClO3H) at 0.59 Å, ClO2 (out of ClO3H) at 1.10 Å, O at 1.27 Å, 2 O at 1.43 Å, 2 H (out of OH2) at 1.56 Å and Cl at 1.69 Å beneath it as cut"}, "method": {"name": "r²SCAN on a slab, with HSE06 for the band edges that are marked so", "program": "dft", "known_error": "In our tests on ten faces, ionisation energies were on average 0.4 eV off in HSE06 and 0.8 in r²SCAN, and up to 1.1 and 1.7 too low (MgO), and seven faces' affinities 0.3 and 0.4 eV off on average, and up to 0.9 and 1.2; the surface energy is untested."}, "notes": ["The band edges are the crystal's own, and leave out the face's states in the gap.", "The cut isn't flat, but goes round some atoms.", "The cut breaks 8.7 Ba–O (2.91 to 3.01 Å) bonds per nm², besides 10.4 H···O (2.12 to 2.21 Å) hydrogen bonds, for the two new faces together.", "The slab is bare and stoichiometric. A learned potential (PET-OMat) chose its cut and starting positions, from which r²SCAN relaxed it, with its middle held. A reconstruction may have been missed.", "The remaining notes are on the crystal's structure and ground state.", "The gap in r²SCAN is typically 20 to 30% too narrow, by our tests."], "caution": "Some of these results are doubtful; see the notes after them.", "structure": {"cell": {"a": 7.257, "c": 9.651}, "sites": [["Ba", "2b", 0, 0, 0], ["H", "6h", 0.0427, 0.3108, 0.25], ["H", "6h", 0.3991, 0.2004, 0.25], ["Cl", "4f", "1/3", "2/3", 0.0329], ["O", "4f", "1/3", "2/3", 0.6167], ["O", "6h", 0.2541, 0.0831, 0.25], ["O", "12i", 0.1762, 0.718, 0.0833]], "relaxed_in": "r²SCAN", "starting_structure": "a measured one from the Crystallography Open Database", "slab": {"atoms": 200, "thickness_A": 19.1, "surface_cell": {"a": 7.26, "b": 15.85, "gamma": 90.0}}}, "values": {"surface_energy_J_per_m2": 0.19, "ionisation_energy_eV": 8.49, "electron_affinity_eV": 2.06, "ionisation_energy_hse06_eV": 9.41, "electron_affinity_hse06_eV": 1.7, "gap_at_face_eV": 5.81, "filled_surface_states_above_valence_top_eV": 0.62, "tensile_surface_stress_averaged_over_directions_N_per_m": 0.3, "outer_atoms_move_out_from_slab_middle_A": {"O": -1.1}}, "ground_state": {"method": "r²SCAN", "program": "dft", "energy_above_hull_meV_per_atom": 47, "magnetic_order": "none"}, "notes_on_the_results": {"notes": ["Relaxing moves O atoms by up to 3.1 Å, so the values are of a face that has rearranged, and may no longer end as it was cut.", "The gap is wider than any in our tests, so the band edges may be off by more than in those."]}, "run_times": {"this_property": ["The learned potential PET-OMat, first guess at the structure, which DFT may not use (40 atoms): 12 s on 4 vCPUs (Intel Xeon).", "The learned potential PET-OMat, screening and relaxations of candidate slabs, 4 runs: from 2.5 min (at most 128 atoms, 1 face) to 19 min (at most 200 atoms, 7 faces) on 16 vCPUs (Intel Xeon), summing to 38 min.", "r²SCAN relaxation in a fixed cell, 6 runs (cell with vacuum): from 38 s (80 atoms, 9 k-points, 11 steps) to 4.3 min (120 atoms, 6 k-points, 20 steps) on 16 vCPUs, summing to 16 min.", "r²SCAN single point, 9 runs (cell with vacuum): from 14 s (80 atoms, 9 k-points) to 76 s (200 atoms, 6 k-points) on 16 vCPUs (AMD EPYC), summing to 5.2 min.", "r²SCAN single point, 4 runs: from 10 s (40 atoms, 3×3×3 k-mesh) to 26 s (80 atoms, 4 k-points, cell with vacuum) on 4 vCPUs (AMD EPYC), summing to 83 s.", "r²SCAN single point with band energies, 3 runs (cell with vacuum): from 60 s (120 atoms, 9 k-points, bands at 8 k-points) to 4.4 min (240 atoms, 4 k-points, bands at 14 k-points) on 16 vCPUs (AMD EPYC), summing to 9.6 min.", "r²SCAN single point with band energies, 2 runs (40 atoms, bands at 1 k-point): 7 s (18 k-points) and 11 s (3×3×3 k-mesh) on 4 vCPUs (AMD EPYC).", "HSE06 single point with band energies (40 atoms, 18 k-points, bands at 1 k-point): 19 s on 16 vCPUs (AMD EPYC).", "HSE06 single point, 3 runs (cell with vacuum): from 33 s (80 atoms, 4 k-points) to 2.1 min (160 atoms, 1 k-point) on 16 vCPUs, summing to 4.0 min.", "Together these used 20 vCPU-hours.", "These runs were for 3 cuts of its faces together."]}}